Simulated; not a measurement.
{"material": "amorphous SiO₂/largely crystalline HfO₂ with an oxide layer of Po, at 3.6×10¹⁴ cations/cm²", "family": "thinner and thicker dipole layers between amorphous silica and largely crystalline hafnia", "design": {"dopant": "Po", "codopant": null, "share": 50, "cations": 4}, "added_cations_1e14_per_cm2": {"Po": 3.63}, "method": "Learned potentials made this structure. NEP89 quenched the two films, and PET-MAD relaxed them, and then, with every mass set to 25 u, melted the middle of the stack at 5000 K, held it at 3200 K for 4.5 ps, cooled it to 1400 K in 9 ps and then to 100 K, and relaxed it. r²SCAN at 500 eV (PAW, Γ point, dipole correction) then relaxed it for up to 12 steps, towards 0.12 eV/Å. Atoms tagged 0 stayed where the potentials put them, and those tagged 2 moved as one body. The undoped stacks' and crystalline oxides' values were calculated beforehand in the DFT code, with the same PAW files. A threshold shift is the vacuum step of a blank, which is the same stack with a layer of HfO₂, less this stack's. The blank's layer has as many cations as this one. What HSE06 adds to the blank is taken from a blank with eight. No cell was tested for whether bonds still join the silica to the hafnia.", "check_against_measurements": "At this dose the method failed its check. With La, Al and Y, mean shifts from the blank were 0.165 V off, where predicting no shift gives 0.166, though the three came out in the measured order. From the stack with no layer, which wasn't the check's zero, they were 0.05 V off. The measured values were interpolated or scaled from other doses, and the other elements and quantities are unchecked at this one. No measured shift was compared for Po.", "limits": "There is no silicon channel, gate metal or fixed charge, and the layer was put at the interface by hand. The potentials have no explicit long-range electrostatics. PET-MAD's energies favour large dipoles more than r²SCAN's do, so it probably exaggerates differences between layers. The slab's free faces can set its gap. The melt's height is fixed by an assumed volume for each oxide, which the added thickness mostly repeats.", "note": "This is one small glass. Its step scatters from glass to glass by 0.6 to 1.2 V, depending on the layer, so only the mean of many is a prediction. A state's shares are as the DFT code divides it among the atoms, and another division would give other shares.", "zero_of_the_shifts": "The blank only adds HfO₂ to HfO₂, which should shift nothing, yet its vacuum step lies 0.21 ± 0.05 V from that of the stack with no layer, for an unknown cause. So the zero of these shifts is unsure by about that much, and those from the blank were mostly more negative than the measured ones.", "threshold_shift_of_all_cells_V": {"mean": -0.795, "standard_error": 0.072, "cells": 125, "mean_from_the_stack_with_no_layer": -0.567}, "r2SCAN": {"vacuum_step_hafnia_less_silica_eV": 1.335, "slab_gap_eV": 0.652, "highest_filled_state_shares": {"Si": 0.0, "O": 0.96, "Hf": 0.04, "Po": 0.0}, "lowest_empty_state_shares": {"Si": 0.03, "O": 0.48, "Hf": 0.0, "Po": 0.49}, "threshold_shift_V": -2.001, "largest_force_left_eV_per_angstrom": 0.269, "dopants": {"Po": {"effective_coordination_number": 3.24, "oxygen_bond_angstrom": 2.04, "share_of_its_oxygens_on_Si": 0.54, "share_of_its_oxygens_on_Hf": 0.46}}, "Si_O_Si_bridges": 42, "oxygens_on_one_Si": 12, "O_O_bonds": 0}, "structure_from_the_learned_potentials": {"cell_angstrom": [10.5, 10.5, 28.0], "elements": "Si O Si O O O O O O Si O O Si O O O Si O O O Si O O O Si O O O O O Si O Si Si Si Si Si Si O O O O O Si Si O O O Si O O Si O Si Si O O Si O Si O O O O Si O O O O O Si O O O O Hf O O O O Hf O O Hf O Hf Hf O O O O O Hf O Hf O Hf O Hf Hf Hf O Hf O Hf O Hf O Hf O O Hf O O Hf O Hf O O O O O O Hf Hf Hf Hf O O O O Hf O O O O O O O O O Hf O O O O O O O O O Po O Po Po Po", "tags": "110101100111101110000000111110101111000111001001001010011001101110010001122221121222121211112112111212122211222112112211121112211222222211112212111111111111", "positions_angstrom": [[10.43, 7.372, 9.859], [1.848, 1.907, 11.817], [9.562, 9.841, 6.37], [8.851, 8.088, 14.889], [8.583, 8.67, 5.762], [8.975, 8.145, 10.151], [10.489, 3.971, 11.891], [3.155, 3.699, 7.925], [9.185, 4.072, 5.665], [4.01, 7.019, 10.777], [3.592, 5.727, 9.806], [2.633, 9.815, 12.307], [8.266, 7.162, 9.01], [2.905, 9.26, 7.657], [2.372, 0.093, 9.859], [5.336, 3.349, 9.339], [2.564, 9.114, 9.22], [1.441, 1.63, 7.36], [7.373, 2.01, 5.844], [2.531, 6.176, 7.375], [7.741, 3.559, 6.296], [5.068, 5.57, 7.654], [2.299, 7.861, 5.434], [6.284, 1.317, 8.116], [0.589, 2.699, 11.084], [1.281, 3.094, 9.668], [7.461, 2.191, 10.267], [5.571, 6.846, 11.263], [2.623, 9.346, 17.259], [8.574, 0.166, 7.386], [2.706, 0.599, 11.367], [7.752, 3.458, 7.951], [5.192, 2.69, 14.503], [6.715, 2.661, 8.925], [6.849, 5.749, 11.133], [8.412, 1.587, 11.411], [7.122, 0.737, 6.859], [2.515, 6.272, 5.757], [0.587, 4.054, 7.38], [5.319, 1.134, 14.078], [9.614, 7.586, 17.779], [3.907, 8.4, 9.882], [2.121, 0.061, 5.456], [1.067, 1.28, 5.791], [10.3, 7.481, 14.394], [4.037, 5.784, 5.28], [10.129, 0.573, 5.457], [1.254, 8.23, 9.563], [3.575, 5.255, 8.209], [0.416, 9.106, 6.881], [6.182, 4.362, 11.564], [7.108, 8.424, 6.46], [6.719, 3.142, 14.883], [5.492, 5.781, 6.094], [1.964, 9.177, 6.331], [9.75, 6.626, 8.524], [4.301, 1.164, 11.281], [1.657, 3.068, 8.097], [7.347, 8.009, 8.02], [9.864, 5.484, 12.17], [7.329, 5.99, 9.6], [6.373, 9.893, 6.301], [2.907, 7.18, 11.934], [2.741, 6.742, 17.371], [2.308, 8.323, 12.998], [0.985, 2.749, 5.082], [1.237, 5.369, 5.209], [9.928, 1.598, 10.851], [6.233, 7.219, 5.828], [6.572, 4.59, 5.768], [0.334, 4.105, 5.78], [8.249, 5.726, 11.957], [2.65, 1.68, 17.36], [2.589, 8.101, 21.097], [0.826, 3.168, 22.912], [4.338, 6.988, 21.384], [6.083, 5.581, 20.898], [0.812, 1.505, 19.306], [4.317, 1.501, 19.287], [7.842, 0.361, 22.849], [6.306, 0.248, 18.665], [4.334, 3.172, 22.911], [0.832, 0.359, 22.855], [4.331, 1.737, 21.386], [0.725, 4.561, 18.163], [0.838, 6.985, 21.39], [9.535, 5.628, 18.661], [7.829, 3.171, 22.908], [7.732, 6.605, 19.302], [8.263, 2.395, 12.784], [2.518, 0.464, 14.874], [7.823, 0.078, 11.712], [9.58, 4.32, 22.485], [8.332, 4.028, 18.526], [5.983, 5.649, 18.78], [2.576, 0.324, 20.9], [9.756, 0.356, 18.725], [5.231, 9.327, 16.124], [7.753, 3.945, 16.641], [2.579, 4.32, 22.486], [2.545, 0.264, 18.777], [6.081, 2.852, 21.09], [1.104, 8.002, 17.537], [4.33, 5.612, 22.852], [0.827, 1.734, 21.383], [4.344, 8.42, 22.912], [7.979, 7.832, 16.728], [0.919, 6.809, 19.31], [6.082, 4.322, 22.48], [7.837, 8.42, 22.91], [6.088, 8.104, 21.089], [4.326, 8.146, 17.521], [10.46, 0.569, 16.831], [9.58, 5.58, 20.905], [2.389, 5.375, 18.801], [8.442, 5.763, 16.601], [9.59, 9.573, 22.481], [9.591, 8.102, 21.097], [4.041, 4.263, 18.857], [0.753, 9.506, 18.937], [7.822, 9.61, 17.824], [0.842, 8.417, 22.918], [6.101, 7.091, 17.262], [4.462, 2.742, 17.592], [4.24, 9.998, 14.624], [7.833, 1.736, 21.379], [6.09, 9.57, 22.481], [4.469, 3.459, 13.233], [4.601, 9.542, 18.871], [6.085, 0.328, 20.898], [7.828, 5.613, 22.857], [7.837, 6.988, 21.385], [4.334, 0.361, 22.854], [2.579, 2.848, 21.1], [9.586, 0.327, 20.894], [2.574, 5.576, 20.902], [10.32, 0.984, 14.099], [5.904, 4.312, 17.278], [4.41, 6.83, 19.269], [0.706, 8.252, 13.208], [0.832, 5.609, 22.862], [2.589, 9.57, 22.486], [7.954, 1.29, 19.308], [9.58, 2.855, 21.092], [0.748, 7.466, 15.665], [4.108, 2.998, 15.635], [5.401, 9.266, 12.886], [3.243, 8.272, 14.274], [9.178, 2.787, 15.745], [6.071, 1.584, 17.273], [0.198, 6.336, 11.051], [8.378, 1.364, 14.589], [10.136, 5.991, 13.665], [5.905, 10.036, 11.204], [1.173, 1.725, 15.657], [4.373, 3.488, 11.234]]}, "structure_after_r2SCAN": {"cell_angstrom": [10.5, 10.5, 28.0], "elements": "Si O Si O O O O O O Si O O Si O O O Si O O O Si O O O Si O O O O O Si O Si Si Si Si Si Si O O O O O Si Si O O O Si O O Si O Si Si O O Si O Si O O O O Si O O O O O Si O O O O Hf O O O O Hf O O Hf O Hf Hf O O O O O Hf O Hf O Hf O Hf Hf Hf O Hf O Hf O Hf O Hf O O Hf O O Hf O Hf O O O O O O Hf Hf Hf Hf O O O O Hf O O O O O O O O O Hf O O O O O O O O O Po O Po Po Po", "tags": "110101100111101110000000111110101111000111001001001010011001101110010001122221121222121211112112111212122211222112112211121112211222222211112212111111111111", "positions_angstrom": [[10.502, 7.372, 9.843], [2.001, 1.858, 11.794], [9.562, 9.841, 6.37], [9.335, 7.732, 15.155], [8.583, 8.67, 5.762], [9.035, 8.123, 10.14], [10.547, 3.883, 11.794], [3.155, 3.699, 7.925], [9.185, 4.072, 5.665], [4.125, 6.975, 10.716], [3.66, 5.675, 9.798], [2.716, 9.64, 12.243], [8.353, 7.178, 8.959], [2.905, 9.26, 7.657], [2.542, 0.102, 9.88], [5.394, 3.191, 9.541], [2.63, 9.121, 9.238], [1.441, 1.63, 7.36], [7.373, 2.01, 5.844], [2.531, 6.176, 7.375], [7.741, 3.559, 6.296], [5.068, 5.57, 7.654], [2.299, 7.861, 5.434], [6.284, 1.317, 8.116], [0.692, 2.586, 11.075], [1.347, 3.055, 9.663], [7.64, 2.174, 10.296], [5.743, 6.933, 11.09], [3.356, 8.93, 17.218], [8.574, 0.166, 7.386], [2.84, 0.504, 11.442], [7.752, 3.458, 7.951], [5.878, 2.218, 14.65], [6.792, 2.604, 8.995], [7.021, 5.819, 11.095], [8.577, 1.446, 11.417], [7.122, 0.737, 6.859], [2.515, 6.272, 5.757], [0.587, 4.054, 7.38], [5.947, 0.648, 14.267], [10.357, 7.166, 17.898], [3.961, 8.346, 9.825], [2.121, 0.061, 5.456], [1.067, 1.28, 5.791], [10.72, 7.151, 14.546], [4.037, 5.784, 5.28], [10.129, 0.573, 5.457], [1.298, 8.275, 9.58], [3.575, 5.255, 8.209], [0.416, 9.106, 6.881], [6.287, 4.501, 11.568], [7.108, 8.424, 6.46], [7.394, 2.683, 15.058], [5.492, 5.781, 6.094], [1.964, 9.177, 6.331], [9.846, 6.7, 8.447], [4.452, 1.002, 11.456], [1.657, 3.068, 8.097], [7.347, 8.009, 8.02], [10.018, 5.417, 12.132], [7.5, 5.943, 9.545], [6.373, 9.893, 6.301], [3.105, 7.064, 11.938], [3.419, 6.31, 17.457], [2.544, 8.196, 13.054], [0.985, 2.749, 5.082], [1.237, 5.369, 5.209], [10.083, 1.44, 10.785], [6.233, 7.219, 5.828], [6.572, 4.59, 5.768], [0.334, 4.105, 5.78], [8.412, 5.788, 11.937], [3.393, 1.203, 17.442], [3.342, 7.716, 21.218], [1.579, 2.782, 23.034], [5.091, 6.602, 21.505], [6.836, 5.195, 21.02], [1.548, 1.095, 19.377], [5.099, 1.107, 19.374], [8.595, -0.025, 22.97], [7.016, -0.063, 18.853], [5.087, 2.786, 23.032], [1.585, -0.027, 22.976], [5.085, 1.351, 21.507], [1.374, 4.127, 18.338], [1.591, 6.599, 21.512], [10.225, 5.249, 18.821], [8.583, 2.785, 23.03], [8.443, 6.388, 19.354], [8.61, 2.121, 12.851], [3.043, 0.274, 14.839], [7.912, -0.046, 11.619], [10.333, 3.935, 22.607], [8.664, 3.808, 18.938], [6.774, 5.223, 18.934], [3.329, -0.062, 21.022], [10.548, -0.07, 18.893], [5.845, 8.787, 16.155], [8.324, 3.386, 17.014], [3.333, 3.934, 22.607], [3.337, -0.21, 18.876], [6.835, 2.466, 21.212], [1.81, 7.586, 17.554], [5.083, 5.226, 22.973], [1.581, 1.348, 21.505], [5.097, 8.034, 23.034], [8.595, 7.382, 17.048], [1.636, 6.422, 19.405], [6.836, 3.936, 22.601], [8.59, 8.035, 23.031], [6.841, 7.718, 21.21], [5.027, 7.682, 17.671], [11.168, -0.021, 16.881], [10.334, 5.195, 21.026], [3.067, 4.975, 18.949], [9.129, 5.199, 16.878], [10.344, 9.187, 22.603], [10.344, 7.716, 21.218], [4.67, 3.816, 18.98], [1.573, 9.075, 19.014], [8.365, 9.171, 17.972], [1.596, 8.031, 23.039], [6.746, 6.616, 17.376], [5.141, 2.371, 17.711], [4.699, 9.621, 14.877], [8.586, 1.351, 21.501], [6.844, 9.184, 22.602], [5.299, 2.956, 13.273], [5.264, 9.176, 18.936], [6.838, -0.058, 21.02], [8.582, 5.227, 22.979], [8.591, 6.602, 21.506], [5.088, -0.025, 22.975], [3.332, 2.463, 21.222], [10.339, -0.059, 21.015], [3.327, 5.19, 21.024], [10.909, 0.965, 14.133], [6.48, 3.994, 17.334], [5.128, 6.405, 19.393], [0.968, 8.063, 13.347], [1.585, 5.224, 22.984], [3.342, 9.184, 22.607], [8.74, 0.888, 19.394], [10.333, 2.469, 21.213], [1.318, 6.977, 15.68], [4.77, 2.624, 15.718], [5.622, 8.956, 12.965], [3.54, 8.084, 14.266], [9.726, 2.21, 16.125], [6.896, 1.365, 17.457], [0.308, 6.288, 10.979], [8.98, 1.054, 14.672], [10.419, 5.78, 13.63], [5.986, 9.861, 11.349], [1.75, 1.356, 15.884], [4.644, 3.365, 11.49]]}, "run_times": ["melt and quench of 2 cells with the learned potential PET-MAD, 64 runs (156 atoms): 1,996 to 5,693 s each on 4 vCPUs (AMD EPYC, Intel Xeon).", "r²SCAN relaxation, 128 runs (156 atoms): 351 to 2,498 s each on 16 vCPUs (AMD EPYC, Intel Xeon).", "HSE06 single point, 4 runs (156 atoms): 860 to 1,402 s each on 16 vCPUs (AMD EPYC, Intel Xeon)."]}